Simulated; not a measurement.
{"formula": "In2AlP3", "space_group": "I-4m2", "property": "surface energy and band edges", "of": {"face": "(1 0 1)", "terminations": ["P, with In at 0.35 Å and P at 1.28 Å beneath it as cut", "Al, with P at 0.29 Å beneath it as cut"]}, "method": {"name": "r²SCAN on a slab", "program": "dft"}, "notes": ["The cut breaks 5.5 In–P (2.54 to 2.55 Å) and 2.8 Al–P (2.40 Å) bonds per nm², for the two new faces together.", "The slab's two sides differ, so its energy and stress are their means, and any pair of numbers is in the order of the terminations.", "The slab is bare and stoichiometric. A learned potential (PET-OMat) chose its cut.", "The remaining notes are on the crystal's structure and ground state.", "The gap in r²SCAN is typically 20 to 30% too narrow, by our tests."], "caution": "Some of these results are doubtful; see the notes after them.", "structure": {"cell": {"a": 4.067, "c": 17.308}, "sites": [["In", "4e", 0, 0, 0.3377], ["Al", "2a", 0, 0, 0], ["P", "2c", 0, 0.5, 0.25], ["P", "4f", 0, 0.5, 0.5737]], "relaxed_in": "r²SCAN", "starting_structure": "a calculated one, made by putting other elements into a structure from the Materials Project or the Crystallography Open Database and relaxing it with the learned potential PET-OMat", "slab": {"atoms": 36, "thickness_A": 23.8, "surface_cell": {"a": 4.07, "b": 9.12, "gamma": 102.9}}}, "values": {"mean_surface_energy_J_per_m2": null, "ionisation_energy_eV": null, "electron_affinity_eV": null}, "ground_state": {"method": "r²SCAN", "program": "dft", "energy_above_hull_meV_per_atom": 15, "magnetic_order": "none"}, "notes_on_the_results": {"notes": ["As cut, the slab has an electric field inside, from a polar cut or from charge that passes between its sides, and it wasn't relaxed. Another termination of this face needn't have one. Such a field tilts a slab's levels, and makes its energy depend on its thickness. So its figures are unreliable, and none is given as a value."], "on_the_method": {"known_error": "None applies, since it gives no value."}}, "run_times": {"this_property": ["The learned potential PET-OMat, first guess at the structure, which DFT may not use (6 atoms): 11 s on 4 vCPUs (AMD EPYC).", "The learned potential PET-OMat, screening and relaxations of candidate slabs, 4 runs (at most 128 atoms): from 22 s (1 face) to 3.1 min (13 faces) on 16 vCPUs, summing to 5.4 min.", "r²SCAN relaxation in a fixed cell, 6 runs (cell with vacuum): from 16 s (24 atoms, 9 k-points, 7 steps) to 32 s (54 atoms, 6 k-points, 6 steps) on 16 vCPUs (AMD EPYC), summing to 2.2 min.", "r²SCAN single point, 13 runs: from 17 s (36 atoms, 8 k-points, cell with vacuum) to 2.0 min (36 atoms, 100 k-points, cell with vacuum) on 16 vCPUs (AMD EPYC), summing to 10 min.", "r²SCAN single point, 12 runs: from 8 s (6 atoms, 96 k-points) to 86 s (6 atoms, 1,428 k-points) on 4 vCPUs (AMD EPYC), summing to 5.5 min.", "r²SCAN single point with band energies, 3 runs (cell with vacuum): from 41 s (36 atoms, 16 k-points, bands at 38 k-points) to 67 s (54 atoms, 10 k-points, bands at 21 k-points) on 16 vCPUs (AMD EPYC), summing to 2.7 min.", "r²SCAN single point with band energies, 2 runs (6 atoms, bands at 1 k-point): 6 s (64 k-points) and 6 s (75 k-points) on 4 vCPUs (AMD EPYC).", "HSE06 single point with band energies (6 atoms, 64 k-points, bands at 1 k-point): 12 s on 16 vCPUs (Intel Xeon).", "HSE06 single point, 3 runs (cell with vacuum): from 30 s (24 atoms, 9 k-points) to 55 s (36 atoms, 3 k-points) on 16 vCPUs (AMD EPYC), summing to 2.3 min.", "Together these used 6.5 vCPU-hours.", "These runs were for 6 cuts of its faces together."]}}